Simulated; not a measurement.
{"formula": "Ta4MoSe9S", "space_group": "R3m", "property": "relaxed structure and formation energy", "method": {"name": "r²SCAN+rVV10", "program": "dft", "known_error": "On layered crystals in our tests, it missed measured formation enthalpies by 0.08 eV per atom and volumes by 1.9% on average. Its competing phases and elements may have used any of our builds. Put on one zero, their energies agreed within 0.13 meV per atom in nine of ten, but about one magnetic run in fifty ended in another state."}, "notes": ["The values with spin–orbit coupling rest on a further run, with no atom moved and the spins started along c. All the others leave it out.", "The hull is built from a list of measured and predicted phases of these elements, in the same method. Most of those were relaxed by a learned potential and then loosely by DFT, which in a few left the potential's cell as it was.", "In our tests the cohesive energies of 22 transition metals missed by 0.4 eV per atom on average, and a compound carries its elements' errors in proportion.", "The states at the Fermi level are averaged over about 0.1 eV.", "A label such as Ta1 counts that element's sites, in the structure's order.", "The formation energy is relative to bcc Ta, bcc Mo, trigonal Se and orthorhombic S₈.", "Our list of phases has no other structure of this formula, so none was compared.", "The magnetic orders were compared without spin–orbit coupling, which is strong on Ta, and can change which is lowest."], "caution": "Some of these results are doubtful; see the notes after them.", "structure": {"cell": {"a": 3.414, "c": 96.698}, "sites": [["Ta", "3a", 0, 0, 0], ["Ta", "3a", 0, 0, 0.2002], ["Ta", "3a", 0, 0, 0.4007], ["Ta", "3a", 0, 0, 0.7989], ["Mo", "3a", 0, 0, 0.6], ["Se", "3a", 0, 0, 0.1498], ["Se", "3a", 0, 0, 0.316], ["Se", "3a", 0, 0, 0.3507], ["Se", "3a", 0, 0, 0.5162], ["Se", "3a", 0, 0, 0.5509], ["Se", "3a", 0, 0, 0.7167], ["Se", "3a", 0, 0, 0.7514], ["Se", "3a", 0, 0, 0.9166], ["Se", "3a", 0, 0, 0.9501], ["S", "3a", 0, 0, 0.1167]], "relaxed_in": "r²SCAN+rVV10", "before_relaxation": {"source": "a calculated one, made by putting other elements into a structure from the Materials Project or the Crystallography Open Database and relaxing it with the learned potential PET-OMat", "space_group": "R3m", "cell": {"a": 3.433, "c": 107.598}, "sites": [["Ta", "3a", 0, 0, 0], ["Ta", "3a", 0, 0, 0.1979], ["Ta", "3a", 0, 0, 0.3985], ["Ta", "3a", 0, 0, 0.7972], ["Mo", "3a", 0, 0, 0.6014], ["Se", "3a", 0, 0, 0.1465], ["Se", "3a", 0, 0, 0.3176], ["Se", "3a", 0, 0, 0.349], ["Se", "3a", 0, 0, 0.5156], ["Se", "3a", 0, 0, 0.5469], ["Se", "3a", 0, 0, 0.7161], ["Se", "3a", 0, 0, 0.7475], ["Se", "3a", 0, 0, 0.9196], ["Se", "3a", 0, 0, 0.9499], ["S", "3a", 0, 0, 0.1166]]}}, "values": {"formation_energy_eV_per_atom": -0.92, "energy_above_hull_meV_per_atom": 12, "cohesive_energy_eV_per_atom": 5.37, "band_gap_eV": 0.0, "states_at_fermi_level_per_eV_per_atom": 0.4, "unenhanced_sommerfeld_coefficient_mJ_per_K2_per_mol_of_atoms": 0.94, "density_g_per_cm3": 7.98, "volume_Å3_per_atom": 21.68, "magnetic_order": "ferromagnetic", "kind_of_order_is_decided_in_this_method": false, "net_moment_μB_per_formula_unit": 2.82, "formation_energy_with_spin_orbit_eV_per_atom": -0.918, "band_gap_with_spin_orbit_eV": 0.0, "states_at_fermi_level_with_spin_orbit_per_eV_per_atom": 0.45, "dimensions_of_bonding": 2, "is_polar": true, "nearest_neighbours_Å": {"Ta–S": 2.48, "Mo–Se": 2.55, "Ta–Se": 2.59}, "neighbours": {"Ta1, Ta2 and Ta3": "6 Se at 2.59 Å and 6 Ta at 3.41 Å [TaSe₆ trigonal prism]", "Ta4": "3 S at 2.48 Å, 3 Se at 2.60 Å and 6 Ta at 3.41 Å [TaS₃Se₃ trigonal prism]", "Mo": "6 Se at 2.55 Å [MoSe₆ trigonal prism]", "Se1, Se2, Se3, Se4, Se5, Se6 and Se7": "3 Ta at 2.59 to 2.60 Å", "Se8 and Se9": "3 Mo at 2.55 Å", "S": "3 Ta at 2.48 Å"}, "shortest_distances_of_other_pairs_Å": {"Mo–Mo": 3.41}, "lowest_mixture_of_other_formulas": [{"formula": "Ta4MoSe10", "space_group": "Cm", "share_of_atoms": 0.793, "formation_energy_eV_per_atom": -0.904, "structure_is_from": "the Materials Project"}, {"formula": "Ta27S50", "space_group": "P1", "share_of_atoms": 0.103, "formation_energy_eV_per_atom": -1.245, "structure_is_from": "the Materials Project"}, {"formula": "TaMoSe4", "space_group": "Pm", "share_of_atoms": 0.083, "formation_energy_eV_per_atom": -0.851, "structure_is_from": "our own calculations"}, {"formula": "TaSe3", "space_group": "P2_1/m", "share_of_atoms": 0.021, "formation_energy_eV_per_atom": -0.762, "structure_is_from": "the Materials Project"}], "energy_above_that_mixture_meV_per_atom": 12}, "notes_on_the_results": {"notes": ["DFT reaches this structure both by itself and after a learned potential has taken the relaxation's first steps. No distortion of lower symmetry was looked for, except any that an order of spins or orbitals brings, so the crystal may be unstable against one.", "Through their 6 Se, Ta1 to Ta3 each share edges with 6 Ta. Through its 3 Se and 3 S, Ta4 shares edges with 6 Ta. Through its 6 Se, Mo shares edges with 6 Mo.", "The strongest bonds, judged by their lengths, form layers, and the shortest contact between those is Se–S at 3.67 Å.", "The magnetic order is undecided, since the lowest states are too close to rank with confidence. DFT often gives a metal weak moments that the real one lacks, so this one's may not be real."]}, "run_times": {"relaxation_and_ground_state": ["The learned potential PET-MAD, first guess at the structure, which DFT may not use (15 atoms): 14 s on 4 vCPUs (AMD EPYC).", "r²SCAN+rVV10 single point, 3 runs (15 atoms): from 22 s (169 k-points, light settings) to 39 s (49 k-points, spin-polarised) on 4 vCPUs (AMD EPYC), summing to 93 s.", "r²SCAN+rVV10 single point, 42 runs (spin-polarised, light settings): from 11 s (15 atoms, 169 k-points) to 2.6 min (30 atoms, 196 k-points) on 16 vCPUs, summing to 47 min.", "r²SCAN+rVV10 relaxation, 7 runs (spin-polarised): from 16 s (15 atoms, 64 k-points, 2 steps) to 2.9 min (30 atoms, 256 k-points, 5 steps) on 16 vCPUs (AMD EPYC), summing to 8.0 min.", "r²SCAN+rVV10 single point with band energies (15 atoms, 512 k-points, bands at 86 k-points, spin-polarised): 71 s on 16 vCPUs (AMD EPYC).", "r²SCAN+rVV10 single point with density of states (15 atoms, 100 k-points, 800-point k-mesh for the density of states, spin-polarised): 41 s on 16 vCPUs (AMD EPYC).", "r²SCAN+rVV10+SOC single point with density of states (15 atoms, 100 k-points, 800-point k-mesh for the density of states): 2.2 min on 16 vCPUs (AMD EPYC).", "Together these used 16 vCPU-hours."]}}